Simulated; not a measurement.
{"title": "HF turning NH₂ into NH₃, on TiN(111), with a full layer of NH in the places of the next N (after 1 HF)", "sort": "an anion's removal by an acid", "process": "chemical etching, by neutral molecules or atoms in a vacuum, with no ions, light or solvent", "equation": "*Ti + *NH₂ + HF(g) → *Ti–F + NH₃(g)", "notation": "A star marks an atom that is bound to the rest of the solid, a dot a dangling bond, and (g) one molecule or atom in the gas. A cation is written with every halogen that touches it, shared ones included, and without its other anions, so that isn't its valence.", "surface": "TiN(111), with a full layer of NH in the places of the next N. The surface had already been through *Ti + *NH + HF(g) → *Ti–F + *NH–H. Each earlier step gave the lowest such product that a search found, whatever its barrier.", "molecules": ["HF, hydrogen fluoride"], "series": [{"series": "A molecule parts over two of the surface's atoms (the etchant: HF; the proton's relay: none; the earlier steps: 1 × HF on one anion; the atoms to which its halves are drawn: a cation and NH₂)", "what_changes": "the surface and its site", "here": "TiN(111), with a full layer of NH in the places of the next N; Ti and NH₂"}, {"series": "A molecule parts over two of the surface's atoms (the etchant: HX; the proton's relay: none; the surface: TiN(111), with a full layer of NH in the places of the next N; the earlier steps: 1 × HX on one N; the atoms to which its halves are drawn: Ti and NH₂)", "what_changes": "the halogen X", "here": "F"}], "method": {"slab": "The slab was cut from the bulk crystal, with 7 atomic layers, of which 4 are Ti. The lowest 3 are held at the bulk's places. A held layer of O covers its back. For this record DFT relaxed all but the 48 held atoms of the slab's 122 (Ti₄₈N₄₈H₁₃O₁₂F), in a periodic cell of 10.35 by 10.35 Å at 120° (0.93 nm²) that is 25 Å high.", "dft": "Plane-wave PAW DFT, with a cutoff of 570 eV (around which the plane waves fade out), a 3×3 mesh of k-points shifted from Γ by 0.5 and 0.5 of a step, Gaussian smearing of 0.2 eV and a dipole correction. Each gas is one molecule in a box, at the same cutoff. Structures were converged on r²SCAN+rVV10's own forces, to 0.03 eV/Å unless a doubt says otherwise, by our optimiser, in which a learned potential only chooses the next point. Each energy is then a single point with a search for lower electronic states, magnetic ones included. The values in rev-vdW-DF2 and RPBE are such single points on r²SCAN+rVV10's structures, and not those methods' own minima or saddles. RPBE has no dispersion term, so can put a state that dispersion binds, as it does a large adsorbed molecule, far too high.", "search": "Paths were searched with the potential PET-MAD (PET-MAD-S 1.6, learned from r²SCAN without spin), with D3(BJ) added. From 4 choices of reacting atoms it relaxed 154 poses with the bonds half made, tried to climb from 4 of them to saddles, and drove the bonds from 16 other starts, and found 15 paths, repeats included. The choices were of these sorts: over two atoms that aren't bonded; over two bonded atoms. 3 of the lowest paths were then tried in DFT. The record gives one that runs downhill from the gas if there is one, and otherwise the lowest, preferring those without side reactions. Each saddle has a negative curvature in DFT, and was followed down on both sides. A lower path, or another reaction altogether, may exist. Any barrier between the gas and the path's start wasn't searched for in DFT. Beside those counts, a second search from 24 new starts, with another learned potential, offered DFT two further paths. The path that is given came from it. The lowest product was also sought by a second search, from new starts.", "zero_point_terms": "They are harmonic, from the vibrations of 9 atoms at and around the reacting bonds, with all the others held.", "warnings": "The optimiser's points go through the program's interface for dynamics, which can warn of a trajectory's energy whenever the search jumps to an unrelated structure. A real change of electronic state at a given structure shows against its single point, and is then listed as a doubt."}, "known_errors": ["This sort of step hasn't been checked against measurements. Where 17 saddles from the same search were set against experiments, mostly for small molecules on silicon and metals, r²SCAN+rVV10's energy from the gas was off by 0.38 eV on average (70% of their mean size), and too low in 16. In a related check of 14 measured bonds of H, O, Cl and I atoms to metals, r²SCAN+rVV10 overbound by a mean 12% (28% in the four with a halogen), where RPBE erred by 5%.", "In a random 44 steps with a whole barrier, a harder search from another seed moved that by a mean 0.04 eV (3%), and lowered no highest saddle by over 0.05 eV, but in two it found only a barrier 0.3 or 0.5 eV (5 or 48%) higher. Of eight with a partial or stray path, it lowered one by 1.05 eV (75% of those barriers' mean). Of 11 with no barrier, it gave a saddle in one. ", "Energies are electronic ones, extrapolated to no smearing, with no zero-point, thermal or entropy terms and no spin–orbit coupling. They hold for this slab and coverage, and the slab's size wasn't varied for this case.", "A surface that earlier steps prepared may not be in its lowest form. "], "doubts": ["The full, ordered layer is an idealised ending."], "reacting_bonds": {"mechanism_searched": "The molecule's F goes to Ti. Its H goes to NH₂, which leaves as NH₃.", "site_and_mechanism": "over two atoms that aren't bonded", "bonds_to_form": ["Ti79–F123", "N85–H124"], "bonds_to_break": ["F123–H124"], "bonds_free_to_break_or_stay": ["N85–Ti73", "N85–Ti76", "N85–Ti77"]}, "outcome": "One saddle was found on the path. The step's largest rise is from the path's end to the products apart.", "values": [{"quantity": "barrier", "definition": "The energy of the saddle less that of the adsorbed complex. The path itself starts 0.21 eV above the latter, and no barrier between those two was calculated.", "eV": {"r²SCAN+rVV10": 0.28, "rev-vdW-DF2": 0.31, "RPBE": 0.37}, "agreement": "The slab's 2 methods with dispersion span 0.03 eV, or 11% of r²SCAN+rVV10's value.", "zero_point_term_to_add_eV": {"r²SCAN+rVV10": 0.0}}, {"quantity": "saddle's energy from the gas", "definition": "The energy of the saddle less that of the reactants apart. It's negative where the saddle lies below the gas's level.", "eV": {"r²SCAN+rVV10": -0.25, "rev-vdW-DF2": -0.16, "RPBE": 0.12}, "agreement": "The slab's 2 methods with dispersion agree on the sign, and span 0.09 eV, or 36% of r²SCAN+rVV10's value. RPBE, without dispersion, has the opposite sign to r²SCAN+rVV10.", "zero_point_term_to_add_eV": {"r²SCAN+rVV10": 0.08}}, {"quantity": "reverse barrier", "definition": "The energy of the saddle less that of the path's end.", "eV": {"r²SCAN+rVV10": 0.37, "rev-vdW-DF2": 0.33, "RPBE": 0.33}, "agreement": "The slab's 2 methods with dispersion span 0.04 eV, or 11% of r²SCAN+rVV10's value.", "zero_point_term_to_add_eV": {"r²SCAN+rVV10": -0.07}}, {"quantity": "largest rise", "definition": "Each method's own largest rise from one state to a later one, between the reactants and the products, among the states that it calculated. In r²SCAN+rVV10 it's from the path's end to the products apart. In r²SCAN+rVV10 its surface after the step lies 1.86 eV above the lowest product found, so a better way to the gas may need up to that much less.", "eV": {"r²SCAN+rVV10": 1.07, "rev-vdW-DF2": 0.97, "RPBE": 0.37}, "agreement": "The slab's 2 methods with dispersion span 0.10 eV, or 9% of r²SCAN+rVV10's value.", "zero_point_term_to_add_eV": {"r²SCAN+rVV10": -0.11}}, {"quantity": "adsorption energy", "definition": "The energy of the adsorbed complex less that of the reactants apart. It's negative where the gas binds, before it reacts. Only places near the reacting sites were searched.", "eV": {"rev-vdW-DF2": -0.47, "RPBE": -0.26}, "zero_point_term_to_add_eV": {"r²SCAN+rVV10": 0.08}}, {"quantity": "reaction energy", "definition": "The energy of the products apart less that of the reactants apart. It's negative where the step releases energy. The surface after was relaxed from this path's end, and may not be in its lowest form.", "eV": {"r²SCAN+rVV10": 0.45, "rev-vdW-DF2": 0.48, "RPBE": -0.1}, "agreement": "The slab's 2 methods with dispersion agree on the sign, and span 0.03 eV, or 7% of r²SCAN+rVV10's value. RPBE, without dispersion, has the opposite sign to r²SCAN+rVV10.", "zero_point_term_to_add_eV": {"r²SCAN+rVV10": 0.04}}, {"quantity": "reaction energy to the lowest product found", "definition": "The same equation's energy, to the lowest product of a separate search over sites and conformers, which a learned potential proposed and DFT relaxed. No path to that product was calculated. This case's series take this value. Its route or site: over two bonded atoms. In it Ti73 is bonded to N105, N103, N70, F123, N61 and N72; Ti76 is bonded to N63, N107, N64, N91, N72 and F123; Ti77 is bonded to N65, N87, N64, N93, N61 and F123; F123 is bonded to Ti73, Ti76 and Ti77.", "eV": {"r²SCAN+rVV10": -1.41, "rev-vdW-DF2": -1.31, "RPBE": -1.57}, "agreement": "The slab's 2 methods with dispersion agree on the sign, and span 0.10 eV, or 7% of r²SCAN+rVV10's value. RPBE, without dispersion, has the same sign as r²SCAN+rVV10."}, {"quantity": "reaction energy before anything leaves", "definition": "The energy of the path's end less that of the reactants apart.", "eV": {"r²SCAN+rVV10": -0.62, "rev-vdW-DF2": -0.49, "RPBE": -0.21}, "agreement": "The slab's 2 methods with dispersion agree on the sign, and span 0.13 eV, or 21% of r²SCAN+rVV10's value. RPBE, without dispersion, has the same sign as r²SCAN+rVV10.", "zero_point_term_to_add_eV": {"r²SCAN+rVV10": 0.15}}, {"quantity": "desorption energy of what leaves", "definition": "The energy of the products apart less that of the path's end. It includes the surface's relaxation afterwards, and no barrier to it was searched for. In r²SCAN+rVV10 its surface after the step lies 1.86 eV above the lowest product found, so a better way to the gas may need up to that much less.", "eV": {"r²SCAN+rVV10": 1.07, "rev-vdW-DF2": 0.97, "RPBE": 0.11}, "agreement": "The slab's 2 methods with dispersion agree on the sign, and span 0.10 eV, or 9% of r²SCAN+rVV10's value. RPBE, without dispersion, has the same sign as r²SCAN+rVV10.", "zero_point_term_to_add_eV": {"r²SCAN+rVV10": -0.11}}], "rate_constants": {"about": "log₁₀ of rates in s⁻¹ over one saddle at one site, by harmonic transition-state theory. Each takes its method's energies, and r²SCAN+rVV10's quantum vibrations of the atoms that the zero-point terms cover, with those under 50 cm⁻¹ raised to that. The spread is that of the methods with dispersion. It isn't the whole error, since tunnelling, other paths, anharmonic motion and the other atoms' entropy are left out. None is given where a barrier is too low for the theory, or from a molecule that the method binds by under 3kT. They haven't been checked against measurements, and aren't rates of growth or etching.", "tables": [{"of": "From the gas over the saddle. It's for a free site and an ideal gas at 1 Torr, and holds while adsorbed molecules mostly desorb again. None is given where they would mostly fill the site. The products lie above this saddle, so the whole step can be far slower.", "rates": [{"celsius": 25, "log10_per_second": {"r²SCAN+rVV10": null, "rev-vdW-DF2": 4.2, "RPBE": -0.5}}, {"celsius": 250, "log10_per_second": {"r²SCAN+rVV10": 4.3, "rev-vdW-DF2": 3.4, "RPBE": 0.7}, "spread_in_decades": 0.9}, {"celsius": 600, "log10_per_second": {"r²SCAN+rVV10": 3.5, "rev-vdW-DF2": 3.0, "RPBE": 1.4}, "spread_in_decades": 0.5}]}, {"of": "From the adsorbed complex over the saddle. The molecule can desorb instead, so this doesn't rank gases by how readily they react. The products lie above this saddle, so the whole step can be far slower.", "rates": [{"celsius": 25, "log10_per_second": {"r²SCAN+rVV10": 7.1, "rev-vdW-DF2": 6.7, "RPBE": 5.6}, "spread_in_decades": 0.4}, {"celsius": 250, "log10_per_second": {"r²SCAN+rVV10": 9.1, "rev-vdW-DF2": 8.9, "RPBE": 8.2}, "spread_in_decades": 0.2}, {"celsius": 600, "log10_per_second": {"r²SCAN+rVV10": 10.1, "rev-vdW-DF2": 10.0, "RPBE": null}, "spread_in_decades": 0.1}]}, {"of": "Backwards from the path's end over the saddle. The molecule can desorb instead, so this doesn't rank gases by how readily they react.", "rates": [{"celsius": 25, "log10_per_second": {"r²SCAN+rVV10": 7.5, "rev-vdW-DF2": 8.2, "RPBE": null}, "spread_in_decades": 0.7}, {"celsius": 250, "log10_per_second": {"r²SCAN+rVV10": 9.7, "rev-vdW-DF2": 10.1, "RPBE": null}, "spread_in_decades": 0.4}, {"celsius": 600, "log10_per_second": {"r²SCAN+rVV10": 11.0, "rev-vdW-DF2": 11.2, "RPBE": null}, "spread_in_decades": 0.2}]}]}, "states": {"about": "All of these are r²SCAN+rVV10's, unless a key names another method. An atom's number is its place in the cell, and a bonded neighbour is any atom within about 1.3 times the sum of the covalent radii, which at a saddle can be a mere contact. Energies count from the surface before the step, with any arriving gas far away. An imaginary wavenumber is from DFT's curvature along a direction that the optimiser's model gave, so its size is a lower limit. Stiff vibrations are the harmonic ones above 1300 cm⁻¹, of the atoms around the reacting bonds alone. Where a molecule has no bound empty level, its LUMO is a state of its box. A d band's centre is taken from 10 eV below the Fermi level to 5 eV above. The dipole is the whole cell's, and is positive where its positive end is on top.", "in_order": [{"state": "the surface before the step", "is": "a minimum", "lengths_Å": {"N85–Ti73": 2.12, "N85–Ti76": 2.26, "N85–Ti77": 2.26}, "stiff_vibrations_per_cm": [1515, 3422, 3485], "bonded_neighbours_Å": {"Ti73": "N105 2.01, N103 2.01, N70 2.06, N85 2.12, N61 2.14, N72 2.14", "Ti76": "N63 2.04, N64 2.05, N107 2.07, N72 2.10, N91 2.10, N85 2.26", "Ti77": "N65 2.04, N64 2.05, N87 2.07, N93 2.10, N61 2.10, N85 2.26", "Ti79": "F121 1.79, N97 1.90, N91 1.91, N93 1.91", "N85": "H122 1.02, H86 1.02, Ti73 2.12, Ti76 2.26, Ti77 2.26"}, "bader_charges_e": {"Ti73": 1.97, "Ti76": 1.93, "Ti77": 1.93, "Ti79": 2.17, "N85": -1.41}, "work_function_eV": 2.91, "d_band_centres_from_the_fermi_level_eV": {"Ti73": 0.71, "Ti76": 0.67, "Ti77": 0.67, "Ti79": 0.35}, "dipole_e_Å": 1.54}, {"state": "the arriving gas", "is": "a molecule of HF", "lengths_Å": {"F123–H124": 0.92}, "stiff_vibrations_per_cm": [4095], "bonded_neighbours_Å": {"F123": "H124 0.92", "H124": "F123 0.92"}, "bader_charges_e": {"F123": -0.72, "H124": 0.72}, "homo_lumo_gap_eV": {"r²SCAN+rVV10": 9.73}}, {"state": "the adsorbed complex", "is": "a minimum off the path, the lowest that was found with the gas whole, which may lie at another site", "lengths_Å": {"F123–H124": 0.95, "H124–F121": 1.62, "H124–Ti79": 2.83}, "stiff_vibrations_per_cm": [1525, 3411, 3473, 3550], "bonded_neighbours_Å": {"Ti79": "F121 1.84, N97 1.90, N93 1.90, N91 1.90", "F121": "Ti79 1.84", "F123": "H124 0.95", "H124": "F123 0.95"}, "bader_charges_e": {"Ti79": 2.15, "F121": -0.72, "F123": -0.78, "H124": 0.75, "sum over the atoms from the gas": -0.03}, "work_function_eV": 3.15, "dipole_e_Å": 1.42}, {"state": "the path's start", "is": "a minimum", "energy_eV": -0.33, "lengths_Å": {"Ti79–F123": 3.6, "N85–H124": 1.75, "F123–H124": 0.96, "N85–Ti73": 2.3, "N85–Ti76": 2.19, "N85–Ti77": 2.37}}, {"state": "the saddle", "is": "a saddle", "energy_eV": -0.25, "lengths_Å": {"Ti79–F123": 2.88, "N85–H124": 1.6, "F123–H124": 0.98, "N85–Ti73": 2.26, "N85–Ti76": 2.23, "N85–Ti77": 2.37}, "angles_deg": {"H124–F123–Ti79": 79, "F123–H124–N85": 169, "Ti73–N85–H124": 158, "Ti76–N85–H124": 95, "Ti77–N85–H124": 117}, "imaginary_wavenumber_per_cm": 72, "stiff_vibrations_per_cm": [1537, 2897, 3321, 3388], "bonded_neighbours_Å": {"Ti73": "N105 2.01, N70 2.02, N103 2.03, N61 2.12, N72 2.12, N85 2.26", "Ti76": "N64 2.06, N63 2.06, N107 2.07, N91 2.10, N72 2.13, N85 2.23", "Ti77": "N65 2.01, N64 2.05, N87 2.07, N61 2.10, N93 2.10, N85 2.37", "Ti79": "F121 1.78, N97 1.91, N93 1.92, N91 1.92", "N85": "H122 1.02, H86 1.03, Ti76 2.23, Ti73 2.26, Ti77 2.37", "F123": "H124 0.98", "H124": "F123 0.98"}, "bader_charges_e": {"Ti73": 1.93, "Ti76": 1.95, "Ti77": 1.91, "Ti79": 2.18, "N85": -1.44, "F123": -0.78, "H124": 0.69}, "work_function_eV": 3.62, "dipole_e_Å": 1.18}, {"state": "the path's end", "is": "a minimum", "energy_eV": -0.62, "lengths_Å": {"Ti79–F123": 1.92, "N85–H124": 1.04, "F123–H124": 1.64, "N85–Ti73": 2.54, "N85–Ti76": 2.52, "N85–Ti77": 2.57}, "stiff_vibrations_per_cm": [1315, 1597, 1641, 3017, 3355, 3415], "bonded_neighbours_Å": {"Ti73": "N70 1.96, N105 2.01, N103 2.01, N72 2.11, N61 2.12, N85 2.54", "Ti76": "N63 2.00, N64 2.06, N107 2.06, N91 2.08, N72 2.14, N85 2.52", "Ti77": "N65 1.99, N87 2.05, N64 2.06, N93 2.08, N61 2.10, N85 2.57", "Ti79": "F121 1.83, F123 1.92, N93 1.90, N97 2.02, N91 2.02", "N85": "H122 1.02, H86 1.02, H124 1.04, Ti76 2.52, Ti73 2.54, Ti77 2.57", "F123": "Ti79 1.92", "H124": "N85 1.04"}, "bader_charges_e": {"Ti73": 1.9, "Ti76": 1.91, "Ti77": 1.9, "Ti79": 2.27, "N85": -1.34, "F123": -0.74, "H124": 0.51}, "work_function_eV": 3.78, "dipole_e_Å": 1.1}, {"state": "the surface after the step", "is": "a minimum", "lengths_Å": {"Ti79–F123": 1.84}, "bonded_neighbours_Å": {"Ti73": "N105 1.99, N103 1.99, N70 2.00, N61 2.12, N72 2.12", "Ti76": "N91 2.00, N63 2.01, N107 2.05, N64 2.07, N72 2.15", "Ti77": "N93 2.00, N65 2.01, N87 2.05, N64 2.07, N61 2.15", "Ti79": "F123 1.84, F121 1.84, N97 1.91, N93 2.04, N91 2.07", "F123": "Ti79 1.84"}, "bader_charges_e": {"Ti73": 1.79, "Ti76": 1.79, "Ti77": 1.79, "Ti79": 2.28, "F123": -0.7}, "work_function_eV": 4.16, "dipole_e_Å": 0.9}, {"state": "the leaving gas", "is": "a molecule of NH₃", "lengths_Å": {"N85–H124": 1.01}, "stiff_vibrations_per_cm": [1669, 1669, 3475, 3591, 3592], "bonded_neighbours_Å": {"N85": "H86 1.01, H122 1.01, H124 1.01", "H124": "N85 1.01"}, "bader_charges_e": {"N85": -1.05, "H124": 0.35}, "homo_lumo_gap_eV": {"r²SCAN+rVV10": 6.23}}]}, "structures": {"about": "Positions in Å of the reacting groups and the atoms that hold them, with the vacuum along +z. The minima and saddles are r²SCAN+rVV10's. The slab is periodic in its plane, so two bonded atoms may be printed a cell apart.", "the path's start": "N61 -3.45 8.95 13.05; N63 -0.86 4.50 13.06; N64 -0.89 7.47 13.05; N65 -0.86 10.43 13.05; N70 -6.05 7.47 13.04; N72 -3.44 5.99 13.06; Ti73 -4.41 7.48 14.22; Ti76 -1.68 5.98 14.24; Ti77 -1.70 8.98 14.18; Ti79 0.89 7.47 16.07; N85 -2.62 7.37 15.65; H86 -3.47 7.02 16.10; N87 -2.59 10.43 15.35; N91 -0.02 5.88 15.52; N93 -0.08 9.03 15.52; N97 2.71 7.47 15.51; N103 -5.17 5.98 15.35; N105 -5.18 8.96 15.34; N107 -2.58 4.48 15.34; F121 0.96 7.51 17.84; H122 -2.35 8.18 16.21; F123 -1.88 6.00 17.85; H124 -2.02 6.44 17.00", "the saddle": "N61 -3.45 8.95 13.05; N63 -0.86 4.50 13.06; N64 -0.89 7.47 13.04; N65 -0.86 10.43 13.05; N70 -6.05 7.47 13.03; N72 -3.44 5.99 13.06; Ti73 -4.41 7.47 14.22; Ti76 -1.67 5.99 14.24; Ti77 -1.68 8.98 14.18; Ti79 0.89 7.47 16.13; N85 -2.66 7.39 15.65; H86 -3.43 6.87 16.09; N87 -2.59 10.43 15.35; N91 -0.01 5.89 15.52; N93 -0.07 9.02 15.53; N97 2.68 7.47 15.49; N103 -5.18 5.97 15.34; N105 -5.18 8.96 15.33; N107 -2.58 4.50 15.35; F121 1.24 7.58 17.87; H122 -2.68 8.31 16.11; F123 -1.37 6.80 17.78; H124 -1.81 6.94 16.92", "the path's end": "N61 -3.45 8.95 13.07; N63 -0.86 4.51 13.06; N64 -0.90 7.47 13.04; N65 -0.86 10.43 13.05; N70 -6.05 7.47 13.03; N72 -3.44 5.99 13.07; Ti73 -4.46 7.46 14.19; Ti76 -1.63 5.95 14.21; Ti77 -1.66 9.01 14.18; Ti79 0.81 7.59 16.32; N85 -2.64 7.45 15.96; H86 -3.35 6.75 16.23; N87 -2.59 10.42 15.35; N91 0.01 5.93 15.49; N93 -0.08 9.07 15.53; N97 2.63 7.43 15.46; N103 -5.17 5.99 15.35; N105 -5.18 8.94 15.34; N107 -2.57 4.52 15.35; F121 1.75 8.19 17.77; H122 -3.02 8.36 16.22; F123 -0.55 7.23 17.63; H124 -1.83 7.29 16.60"}, "run_times": ["search for the lowest product with the learned potential PET-MAD and D3(BJ), 2 runs (122 to 124 atoms): 324 to 412 s each on 16 vCPUs (AMD EPYC, Intel Xeon).", "r²SCAN+rVV10 relaxation, with the learned potential PET-MAD choosing the steps, 11 runs (120 to 124 atoms): 121 to 530 s each on 16 vCPUs (AMD EPYC, Intel Xeon, Intel Xeon 6975P-C).", "r²SCAN+rVV10 single point, with a search for lower electronic states, 14 runs (120 to 124 atoms): 520 to 2,558 s each on 16 vCPUs (AMD EPYC, AMD EPYC 9R45, Intel Xeon, Intel Xeon 6975P-C).", "r²SCAN+rVV10 relaxation of a molecule in the DFT code, with the learned potential PET-MAD choosing the steps, 3 runs (2 to 4 atoms): 11 to 60 s each on 8 vCPUs (AMD EPYC, Intel Xeon).", "r²SCAN+rVV10 single point of a molecule in the DFT code, with a search for lower electronic states, 3 runs (2 to 4 atoms): 17 to 66 s each on 8 vCPUs (AMD EPYC, Intel Xeon).", "relaxations with the learned potential PET-MAD and D3(BJ), 2 runs (120 to 122 atoms): 197 to 257 s each on 8 vCPUs (AMD EPYC).", "search for the step's paths with the learned potential PET-MAD and D3(BJ) (124 atoms): 1,028 s on 16 vCPUs (AMD EPYC).", "starts for a second search with the learned potential PET-MAD and D3(BJ) (124 atoms): 210 s on 8 vCPUs (AMD EPYC).", "searches for saddles and their ends with a learned potential, and not DFT (124 atoms): 33 s on one shared H100.", "single points on a second search's paths with the learned potential PET-MAD and D3(BJ) (124 atoms): 191 s on 4 vCPUs (Intel Xeon).", "r²SCAN+rVV10 search for saddles and their ends in the DFT code, with the learned potential PET-MAD choosing the steps (124 atoms): 3,727 s on 16 vCPUs (Intel Xeon).", "first guesses at the step's saddles with the learned potential PET-MAD and D3(BJ) (124 atoms): 241 s on 16 vCPUs (AMD EPYC).", "relaxations with a learned potential, and not DFT (120 atoms): 16 s on one shared H100.", "checks of the proposed structures with the learned potential PET-MAD and D3(BJ) (124 atoms): 58 s on 8 vCPUs (AMD EPYC).", "rev-vdW-DF2 single point, with a search for lower electronic states, 2 runs (120 to 122 atoms): 349 to 709 s each on 16 vCPUs (AMD EPYC, AMD EPYC 9755).", "RPBE single point, with a search for lower electronic states, 2 runs (120 to 122 atoms): 356 to 375 s each on 16 vCPUs (AMD EPYC).", "rev-vdW-DF2 single point of a molecule in the DFT code, with a search for lower electronic states, 2 runs (2 to 4 atoms): 9 to 10 s each on 8 vCPUs (AMD EPYC).", "RPBE single point of a molecule in the DFT code, with a search for lower electronic states, 2 runs (2 to 4 atoms): 6 to 7 s each on 8 vCPUs (AMD EPYC).", "rev-vdW-DF2 single points on 4 structures in the DFT code, with a search for lower electronic states (124 atoms): 1,584 s on 16 vCPUs (Intel Xeon).", "RPBE single points on 4 structures in the DFT code, with a search for lower electronic states (124 atoms): 1,786 s on 16 vCPUs (Intel Xeon).", "r²SCAN+rVV10 force constants by finite differences in the DFT code, 5 runs (120 to 124 atoms): 1,023 to 3,036 s each on 16 vCPUs (AMD EPYC, Intel Xeon, Intel Xeon 6975P-C).", "r²SCAN+rVV10 force constants by finite differences in the DFT code, 2 runs (2 to 4 atoms): 25 to 42 s each on 8 vCPUs (AMD EPYC)."]}